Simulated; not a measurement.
{"formula": "Rb2NpCl4F2", "space_group": "C2/m", "property": "Bader charges", "method": {"name": "r²SCAN+U (U = 1 eV on Np), with Bader's analysis of the density", "program": "our DFT code", "known_error": "In our tests on over 100 crystals, our DFT code's and VASP's mean charges of an element differed by 0.01 e in the median, and by about 0.3 e at most, in perchlorates, where our DFT code's match a calculation with all the electrons."}, "notes": ["A Bader charge is not an oxidation state: in a salt it's usually smaller, and in an alloy it also counts how the atoms share the space.", "Our own script averages the atoms' charges, and gives any maximum of the density on a bond between two like atoms of a non-metal or metalloid to those atoms.", "The values leave out spin–orbit coupling.", "The remaining notes are on the crystal's structure and ground state.", "The ground state's moments on neptunium are the spins alone, without the orbital moments that spin–orbit coupling brings. The real moments on neptunium, and their order, may be quite different, or they may vanish.", "With spin–orbit coupling a gap in r²SCAN+U is usually too narrow, so it needn't be nearer the real one than the gap without.", "r²SCAN+U can choose the wrong magnetic order, or give one to a crystal that really has none."], "caution": "The crystal's structure or ground state is in some doubt; see the notes after the results.", "values": {"mean_charges_e": {"Rb": 0.89, "Np": 2.53, "Cl": -0.72, "F": -0.72}, "mean_basin_volumes_Å3": {"Rb": 28.4, "Np": 17.8, "Cl": 33.5, "F": 18.3}}, "structure": {"cell": {"a": 11.637, "b": 7.573, "c": 5.665, "beta": 100.24}, "sites": [["Rb", "4i", 0.3336, 0, 0.6785], ["Np", "2a", 0, 0, 0], ["Cl", "8j", 0.1038, 0.2552, 0.7942], ["F", "4i", 0.1421, 0, 0.2855]], "relaxed_in": "r²SCAN+U (U = 1 eV on Np)", "starting_structure": "a calculated one from the Alexandria database"}, "ground_state": {"method": "r²SCAN+U", "program": "our DFT code", "energy_above_hull_meV_per_atom": 13, "magnetic_order": "ferromagnetic", "kind_of_order_is_decided_in_this_method": false}, "notes_on_the_results": {"notes": ["The remaining notes are on the crystal's structure and ground state.", "The magnetic order is undecided, since the lowest states are too close to rank with confidence.", "The gap depends on the order: in r²SCAN+U and on the same k-points, another state, with opposed spins and no net moment, has a gap that is 0.12 eV wider."]}, "run_times": {"this_property": ["Our DFT code, r²SCAN+U single point with Bader charges (9 atoms, 240 k-points, spin-polarised): 44 s on 16 vCPUs (Intel Xeon)."]}}